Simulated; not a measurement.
{"formula": "C2H4O", "space_group": "P2_1/c", "property": "effective masses", "method": {"name": "r²SCAN+rVV10 without spin–orbit coupling or phonons, as the bare bands' conductivity masses, averaged over each edge's carriers at 300 K", "program": "The DFT code and BoltzTraP2 26.3.1"}, "notes": ["A carrier's mass is the harmonic mean over directions.", "The distance to the next band is the least at one k-point, among the states within 0.1 eV of the edge.", "Coordinates of k are in the reciprocal axes of the conventional cell.", "The remaining notes are on the crystal's structure and ground state.", "In a crystal of molecules, the gap in r²SCAN+rVV10 was typically 35 to 45% narrower than by G₀W₀ in our tests."], "caution": "Some of these results are doubtful; see the notes after them.", "values": {"electron_mass_mₑ": 0.84, "electron_masses_by_direction_mₑ": {"at 10° from the normal to the bc plane": 0.62, "at 10° from c": 1.0, "along b": 1.1}, "electron_density_of_states_mass_mₑ": 0.85, "effective_density_of_conduction_states_at_300_K_per_cm3": 2e+19, "conduction_bottom_at": "zone-boundary point k = (0.5, 0, 0)", "distance_to_the_next_conduction_band_eV": 0.88, "hole_mass_mₑ": 4.9, "hole_masses_by_direction_mₑ": {"along b": 2.7, "at 2° from the normal to the ab plane": 6.7, "at 2° from a": 10}, "hole_density_of_states_mass_mₑ": 7.7, "effective_density_of_valence_states_at_300_K_per_cm3": 5.3e+20, "valence_top_at": "near k = (0.36, 0, −0.37)", "distance_to_the_next_valence_band_eV": 0.0}, "structure": {"cell": {"a": 4.477, "b": 8.285, "c": 6.969, "beta": 117.37}, "sites": [["C", "4e", 0.1487, 0.0577, 0.3027], ["C", "4e", 0.3551, 0.1334, 0.2157], ["H", "4e", 0.0834, 0.5691, 0.7698], ["H", "4e", 0.1514, 0.1075, 0.4476], ["H", "4e", 0.4356, 0.0614, 0.1177], ["H", "4e", 0.4883, 0.7364, 0.2017], ["O", "4e", -0.0012, 0.1621, 0.1175]], "relaxed_in": "r²SCAN+rVV10", "starting_structure": "a measured one from the Crystallography Open Database"}, "ground_state": {"method": "r²SCAN+rVV10", "program": "dft", "energy_above_hull_meV_per_atom": 363, "magnetic_order": "none"}, "notes_on_the_results": {"notes": ["The remaining notes are on the crystal's structure and ground state.", "Its volume ends 9% smaller than in the measured structure from which it began. The calculation leaves out thermal and zero-point expansion.", "Another structure of this formula, a measured one (COD 7225252) in space group P-1, made of separate C₄H₈O₂ molecules, lies 232 meV per atom below the crystal."], "on_the_method": {"known_error": "We have no test on crystals of molecules or on bands as narrow as its holes', whose masses depend strongly on the functional, and whose real carriers often hop as small polarons."}}, "run_times": {"this_property": ["r²SCAN+rVV10 single point with band energies, 5 runs (28 atoms, 40 k-points): from 9 s (bands at 277 k-points) to 27 s (bands at 320 k-points) on 16 vCPUs, summing to 67 s.", "r²SCAN+rVV10 single point with band energies (28 atoms, 40 k-points, bands at 1 k-point): 7 s on 4 vCPUs (AMD EPYC).", "BoltzTraP2, band interpolation and Boltzmann transport (28 atoms, 6 bands, 568 irreducible k-points): 9 s on 4 vCPUs (AMD EPYC).", "Together these used 19 vCPU-minutes."]}}